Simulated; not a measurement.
{"series": "Ions by the loss of Cl from SnCl₄₋ₙ(NMe2)ₙ, in the gas", "what_changes": "the number of Cl ligands that NMe2 replaces, n", "about": "These values are gathered from the members' own records, and the series may have further members that aren't given here. A pair of members is compared in the methods that have both. The methods disagree on it if two put it in opposite orders, each by more than any stated margin, and it's otherwise too close to tell if one is within that margin. Signs are counted likewise. A percentage is null where the mean size is within the margin. Agreement between methods doesn't show that they're right.", "quantities": [{"quantity": "the threshold at 0 K of dissociative attachment, with the electron on what is lost, in eV", "methods_and_checks": ["A threshold is the least energy that an electron has to bring for the parts at rest, with no barrier or resonance calculated, and a negative one means that the step gives out energy. Single points in PySCF, in a triple-zeta basis with diffuse functions (quadruple zeta for CCSD(T)), on ωB97X-D3(BJ) structures, with a shared spin–orbit shift and, unless the value is vertical, zero-point energy. A member may never have been made. Each ion has the lowest form that any start reached. Other isomers weren't searched for, and may lie lower. Thresholds of attachment aren't checked against measurements."], "members": [{"member": "e⁻ + SnCl4 → SnCl3 + Cl⁻", "ωB97M-V": -0.03, "PBE0-D3(BJ)": -0.04, "r²SCAN-D4": -0.11, "B2GP-PLYP-D3(BJ)": -0.02, "CCSD(T)": 0.07}, {"member": "e⁻ + SnCl3(NMe2) → SnCl2(NMe2) + Cl⁻", "ωB97M-V": -0.29, "PBE0-D3(BJ)": -0.34, "r²SCAN-D4": -0.48, "B2GP-PLYP-D3(BJ)": -0.29, "CCSD(T)": -0.16}, {"member": "e⁻ + SnCl2(NMe2)2 → SnCl(NMe2)2 + Cl⁻", "ωB97M-V": 0.13, "PBE0-D3(BJ)": 0.03, "r²SCAN-D4": -0.15, "B2GP-PLYP-D3(BJ)": 0.1}], "agreement": {"margin": 0.05, "all methods": {"on_each_member's_sign": {"agree": 1, "disagree": 2}, "on_each_pair's_order": {"agree": 2, "disagree": 0, "too_close_to_tell": 1}}, "PBE0-D3(BJ) against ωB97M-V": {"on_each_member's_sign": {"agree": 1, "disagree": 0, "too_close_to_tell": 2}, "on_each_pair's_order": {"agree": 3, "disagree": 0}, "mean_difference": -0.0533, "mean_absolute_difference_as_percent_of_the_mean_size": 35.6, "mean_absolute_difference_in_changes_between_members_as_percent_of_their_mean_size": 21.4}, "r²SCAN-D4 against ωB97M-V": {"on_each_member's_sign": {"agree": 1, "disagree": 1, "too_close_to_tell": 1}, "on_each_pair's_order": {"agree": 2, "disagree": 0, "too_close_to_tell": 1}, "mean_difference": -0.183, "mean_absolute_difference_as_percent_of_the_mean_size": 122.2, "mean_absolute_difference_in_changes_between_members_as_percent_of_their_mean_size": 47.6}, "B2GP-PLYP-D3(BJ) against ωB97M-V": {"on_each_member's_sign": {"agree": 2, "disagree": 0, "too_close_to_tell": 1}, "on_each_pair's_order": {"agree": 3, "disagree": 0}, "mean_difference": -0.00667, "mean_absolute_difference_as_percent_of_the_mean_size": 8.9, "mean_absolute_difference_in_changes_between_members_as_percent_of_their_mean_size": 9.5}, "CCSD(T) against ωB97M-V": {"on_each_member's_sign": {"agree": 1, "disagree": 0, "too_close_to_tell": 1}, "on_each_pair's_order": {"agree": 1, "disagree": 0}, "mean_difference": 0.115, "mean_absolute_difference_as_percent_of_the_mean_size": 71.9, "mean_absolute_difference_in_changes_between_members_as_percent_of_their_mean_size": 11.5}}}, {"quantity": "the threshold at 0 K of dissociative ionisation, in eV", "methods_and_checks": ["A threshold is the least energy that an electron has to bring for the parts at rest, with no barrier or resonance calculated, and a negative one means that the step gives out energy. Single points in PySCF, in a triple-zeta basis with diffuse functions (quadruple zeta for CCSD(T)), on ωB97X-D3(BJ) structures, with a shared spin–orbit shift and, unless the value is vertical, zero-point energy. A member may never have been made. Each ion has the lowest form that any start reached. Other isomers weren't searched for, and may lie lower. The check that follows covers only the members that are marked as within it. On 16 measured thresholds of dissociative ionisation (of halomethanes, three hydrides and three carbonyls), ωB97M-V is off by a mean of 0.25 eV (2.1%), which passes the limit of 3% that was set beforehand, as do its trends."], "members": [{"member": "e⁻ + SnCl4 → SnCl3⁺ + Cl + 2 e⁻", "ωB97M-V": 12.23, "PBE0-D3(BJ)": 12.17, "r²SCAN-D4": 12.24, "B2GP-PLYP-D3(BJ)": 12.17, "CCSD(T)": 12.23}, {"member": "e⁻ + SnCl3(NMe2) → SnCl2(NMe2)⁺ (rearranged) + Cl + 2 e⁻", "note": "SnCl2(NMe2)⁺ has 1 new Cl–N contact at a bonding distance (1.75 Å). So this value isn't comparable with an intact ion's. In ωB97M-V the form found of SnCl2(NMe2)⁺ lies 1.09 eV above SnCl2 and NMe2⁺ (rearranged), so it's at best metastable, and a loose complex of those would be lower.", "ωB97M-V": 11.17, "PBE0-D3(BJ)": 11.14, "r²SCAN-D4": 11.23, "B2GP-PLYP-D3(BJ)": 11.05, "CCSD(T)": 11.21}, {"member": "e⁻ + SnCl2(NMe2)2 → SnCl(NMe2)2⁺ + Cl + 2 e⁻", "note": "In ωB97M-V the form found of SnCl(NMe2)2⁺ lies 0.56 eV above SnCl(NMe2) and NMe2⁺ (rearranged), so it's at best metastable, and a loose complex of those would be lower. The methods disagree on the spin of SnCl(NMe2)2⁺: the triplet is lower in PBE0-D3(BJ) and r²SCAN-D4, by up to 0.31 eV. The relaxed SnCl(NMe2)2⁺ is taken as the singlet in every method.", "ωB97M-V": 10.67, "PBE0-D3(BJ)": 10.58, "r²SCAN-D4": 10.62, "B2GP-PLYP-D3(BJ)": 10.54}], "agreement": {"margin": 0.05, "all methods": {"on_each_member's_sign": {"agree": 3, "disagree": 0}, "on_each_pair's_order": {"agree": 3, "disagree": 0}}, "PBE0-D3(BJ) against ωB97M-V": {"on_each_member's_sign": {"agree": 3, "disagree": 0}, "on_each_pair's_order": {"agree": 3, "disagree": 0}, "mean_difference": -0.06, "mean_absolute_difference_as_percent_of_the_mean_size": 0.5, "mean_absolute_difference_in_changes_between_members_as_percent_of_their_mean_size": 3.8}, "r²SCAN-D4 against ωB97M-V": {"on_each_member's_sign": {"agree": 3, "disagree": 0}, "on_each_pair's_order": {"agree": 3, "disagree": 0}, "mean_difference": 0.00667, "mean_absolute_difference_as_percent_of_the_mean_size": 0.4, "mean_absolute_difference_in_changes_between_members_as_percent_of_their_mean_size": 7.1}, "B2GP-PLYP-D3(BJ) against ωB97M-V": {"on_each_member's_sign": {"agree": 3, "disagree": 0}, "on_each_pair's_order": {"agree": 3, "disagree": 0}, "mean_difference": -0.103, "mean_absolute_difference_as_percent_of_the_mean_size": 0.9, "mean_absolute_difference_in_changes_between_members_as_percent_of_their_mean_size": 4.5}, "CCSD(T) against ωB97M-V": {"on_each_member's_sign": {"agree": 2, "disagree": 0}, "on_each_pair's_order": {"agree": 1, "disagree": 0}, "mean_difference": 0.02, "mean_absolute_difference_as_percent_of_the_mean_size": 0.2, "mean_absolute_difference_in_changes_between_members_as_percent_of_their_mean_size": 3.8}}}, {"quantity": "the threshold at 0 K of dissociative attachment, with the electron on what remains, in eV", "methods_and_checks": ["A threshold is the least energy that an electron has to bring for the parts at rest, with no barrier or resonance calculated, and a negative one means that the step gives out energy. Single points in PySCF, in a triple-zeta basis with diffuse functions (quadruple zeta for CCSD(T)), on ωB97X-D3(BJ) structures, with a shared spin–orbit shift and, unless the value is vertical, zero-point energy. A member may never have been made. Each ion has the lowest form that any start reached. Other isomers weren't searched for, and may lie lower. Thresholds of attachment aren't checked against measurements."], "members": [{"member": "e⁻ + SnCl4 → SnCl3⁻ + Cl", "ωB97M-V": -0.53, "PBE0-D3(BJ)": -0.51, "r²SCAN-D4": -0.51, "B2GP-PLYP-D3(BJ)": -0.64, "CCSD(T)": -0.54}, {"member": "e⁻ + SnCl3(NMe2) → SnCl2(NMe2)⁻ + Cl", "ωB97M-V": 0.16, "PBE0-D3(BJ)": 0.21, "r²SCAN-D4": 0.2, "B2GP-PLYP-D3(BJ)": 0.1, "CCSD(T)": 0.16}, {"member": "e⁻ + SnCl2(NMe2)2 → SnCl(NMe2)2⁻ + Cl", "ωB97M-V": 0.94, "PBE0-D3(BJ)": 0.99, "r²SCAN-D4": 0.95, "B2GP-PLYP-D3(BJ)": 0.92}], "agreement": {"margin": 0.05, "all methods": {"on_each_member's_sign": {"agree": 3, "disagree": 0}, "on_each_pair's_order": {"agree": 3, "disagree": 0}}, "PBE0-D3(BJ) against ωB97M-V": {"on_each_member's_sign": {"agree": 3, "disagree": 0}, "on_each_pair's_order": {"agree": 3, "disagree": 0}, "mean_difference": 0.04, "mean_absolute_difference_as_percent_of_the_mean_size": 7.4, "mean_absolute_difference_in_changes_between_members_as_percent_of_their_mean_size": 2.0}, "r²SCAN-D4 against ωB97M-V": {"on_each_member's_sign": {"agree": 3, "disagree": 0}, "on_each_pair's_order": {"agree": 3, "disagree": 0}, "mean_difference": 0.0233, "mean_absolute_difference_as_percent_of_the_mean_size": 4.3, "mean_absolute_difference_in_changes_between_members_as_percent_of_their_mean_size": 2.0}, "B2GP-PLYP-D3(BJ) against ωB97M-V": {"on_each_member's_sign": {"agree": 3, "disagree": 0}, "on_each_pair's_order": {"agree": 3, "disagree": 0}, "mean_difference": -0.0633, "mean_absolute_difference_as_percent_of_the_mean_size": 11.7, "mean_absolute_difference_in_changes_between_members_as_percent_of_their_mean_size": 6.1}, "CCSD(T) against ωB97M-V": {"on_each_member's_sign": {"agree": 2, "disagree": 0}, "on_each_pair's_order": {"agree": 1, "disagree": 0}, "mean_difference": -0.005, "mean_absolute_difference_as_percent_of_the_mean_size": 1.4, "mean_absolute_difference_in_changes_between_members_as_percent_of_their_mean_size": 1.4}}}]}